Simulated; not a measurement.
{"property": "migration barrier of a dopant or an impurity", "host": "HfO2", "host_structure": "monoclinic", "guest": "Sn", "defect": "interstitial Sn", "charge": 0, "unpaired_electrons": 0, "choice_of_charge": "A rough first look in r²SCAN tried the charges +4, +2 and 0. This one was taken as the lowest of those over part of the gap. It needn't be the stable one at a given Fermi level.", "definition": "The highest point of the lowest path that was found on which the guest can travel without end in at least one direction, counted from the defect's lowest form (a form is a relaxed local minimum), at a fixed charge and spin. As for diffusion in equilibrium, the path needn't pass through that form, though a guest that starts there has to get out of it first. The guest may take a host atom's site while that atom stays beside it (within 3.3 Å for the lowest form, unless the path has a lower one, and about 4.7 Å on the way, or 0.3 Å more in the larger cell). It leaves out the energy to form the defect, and any trapping at others.", "method": "Plane-wave PAW DFT in our DFT code, on the host's r²SCAN lattice, with the supercell fixed and all atoms free. Forms were relaxed from many starts and joined by climbing-image elastic bands, in r²SCAN at 420 eV, in 96 sites with one mean-value k-point. The search then went on from its low forms and hops in 240 sites with the Γ point. In all it took 118 relaxations and 79 bands in r²SCAN. r²SCAN's barrier is from single points on the deciding structures, at 520 eV with one mean-value k-point. HSE06's adds to each of those the change from r²SCAN to HSE06 in the 96-site cell, where both relaxed the forms and the bands. HSE06 had no search of its own. The barrier has no spin polarisation. Single points at 420 eV, with the searches' k-points, then tested the lowest form and the highest saddle against r²SCAN's triplet and, if that lay under 2.5 eV above, against a start with opposite spins. Warnings about magnetism can come from those. There is no zero-point, thermal, spin–orbit or added dispersion term.", "known_errors": "Against measured barriers of interstitials, r²SCAN missed 13 in covalent semiconductors, mostly silicon, by 0.11 eV on average (at worst 0.75 too low); 5 of H, Li and He in TiO₂, SnO₂ and In₂O₃ by 0.42 eV on average (at worst 1.15 too low); and 10 loosely measured ones, most in nitrides, by 0.43 eV on average (at worst 1.15 too low). HSE06 did about as well. None was of a halogen or in HfO₂, ZrO₂ or Al₂O₃, and a measured barrier can include trapping or be along a harder direction. The search can miss a lower form or path. A second one, with other random starts and twice the effort, moved 3 of 97 barriers by over 0.1 eV. VASP, on the same structures, came within 0.02 eV of 18 r²SCAN barriers of closed-shell defects in hosts with a gap, on average, and 0.11 at worst.", "migration_barrier_eV": {"r2SCAN": 2.16, "HSE06": 2.12}, "r2SCAN_barrier_is_for_travel": "along [1 0 1]", "directions": {"about": "These are r²SCAN's as relaxed, and those by extent count from form A. Directions and planes are in the conventional cell, and stand for their equivalents, which together may span more dimensions than one path does. All but the lowest had a lighter search, and so are upper bounds.", "r2SCAN_barriers_by_extent_of_travel_eV": {"along [1 0 1]": 2.16, "in all three dimensions": 2.59}}, "path": {"about": "Structures and energies here are r²SCAN's as relaxed, before the final single points, and energies count from form A. A letter stands for all of a form's copies by symmetry, and a hop may be taken either way. Up to five of the lowest forms are listed, with those on the path. Other atoms than those named may lie well off their sites.", "forms": {"A": {"r2SCAN_energy_eV": 0.0, "is": "Sn between the sites. Nearest to the guest are 4 O at 2.24 to 2.30 Å and 2 Hf at 2.58 Å."}, "B": {"r2SCAN_energy_eV": 0.78, "is": "Sn between the sites, with a displaced Hf atom 2.7 Å from it. Nearest to the guest are 3 O at 2.11 to 2.30 Å."}, "C": {"r2SCAN_energy_eV": 0.93, "is": "Sn between the sites, with a displaced Hf atom 2.7 Å from it. Nearest to the guest are 3 O at 2.10 to 2.28 Å."}, "D": {"r2SCAN_energy_eV": 1.31, "is": "Sn between the sites, with a displaced O atom 2.4 Å from it. Nearest to the guest are 2 O at 2.07 to 2.19 Å and 1 O at 2.43 Å."}, "E": {"r2SCAN_energy_eV": 1.34, "is": "Sn between the sites, with a displaced Hf atom 2.6 Å from it. Nearest to the guest are 3 O at 2.11 to 2.30 Å and 1 Hf at 2.59 Å."}}, "hops": [{"hop": 1, "between": ["A", "C"], "largest_moves": "Sn by 2.7 Å and Hf by 1.5 Å", "r2SCAN_energies_along_it_eV": [0.0, 0.06, 0.44, 1.33, 1.8, 2.16, 1.85, 1.08, 0.93], "is_the_highest": true}, {"hop": 2, "between": ["C", "B"], "largest_moves": "O by 1.6 Å and Sn by 0.4 Å", "r2SCAN_energies_along_it_eV": [0.93, 1.01, 1.11, 0.98, 0.84, 0.78]}, {"hop": 3, "between": ["B", "B"], "largest_moves": "Sn by 1.7 Å, Hf by 1.2 Å, Hf by 1.2 Å, O by 1.1 Å and O by 1.1 Å", "r2SCAN_energies_along_it_eV": [0.78, 0.84, 1.1, 1.74, 1.9, 1.75, 1.09, 0.86, 0.78]}], "a_sequence_of_hops_that_repeats": [1, 2, 3, 2, 1], "at_the_highest_saddle": "Nearest to the guest are 3 O at 2.09 to 2.23 Å and 1 O at 2.53 Å."}, "r2SCAN_as_relaxed_by_sites_in_the_supercell_eV": {"96": 2.29, "240": 2.16, "96, for the larger cell's form and saddle": 2.28}, "structures": {"about": "The cells are the host's r²SCAN ones. The atoms are those within 4.5 Å of the guest, in Å from it, as r²SCAN relaxed them. The saddle needn't lie beside the lowest form.", "space_group": "P2_1/c (14)", "conventional_cell_ang": [[5.114, 0.0, 0.0], [0.0, 5.182, 0.0], [-0.871, 0.0, 5.223]], "supercell_ang": [[-3.373, 10.363, -10.446], [3.373, 10.363, 10.446], [14.471, 0.0, 5.223]], "lowest_form": ["Sn 0.00 0.00 0.00", "O 0.13 -1.07 -1.96", "O -0.13 1.08 1.96", "O -0.58 -1.97 0.99", "O 0.60 1.98 -1.01", "Hf -1.96 -0.16 1.67", "Hf 1.95 0.17 -1.68", "O 2.48 -1.36 -0.19", "O -2.49 1.37 0.18", "Hf 1.29 2.44 1.04", "Hf -1.29 -2.44 -1.05", "O -2.93 -1.28 -0.04", "O 2.93 1.29 0.03", "Hf 1.25 -2.88 1.10", "Hf -1.24 2.88 -1.11", "O 1.83 -1.32 2.44", "O -1.83 1.32 -2.45", "O -0.47 3.49 0.78", "O 0.47 -3.49 -0.79", "O -1.01 -0.82 3.45", "O 1.01 0.82 -3.46", "Hf 3.45 -0.23 1.46", "Hf -3.45 0.24 -1.47", "Hf 0.76 0.24 3.69", "O 2.33 1.33 2.66", "Hf -0.76 -0.24 -3.70", "O -2.33 -1.33 -2.67", "O 2.86 -1.35 -2.81", "O -2.87 1.35 2.80", "O -3.39 -1.39 2.58", "O 3.38 1.39 -2.59"], "highest_saddle": ["Sn 0.00 0.00 0.00", "O 1.34 1.60 -0.15", "O 1.35 -1.47 0.68", "O -1.48 -1.53 -0.65", "O -1.62 1.67 -1.01", "Hf 0.46 0.33 -2.63", "O -1.55 -1.18 1.87", "Hf -2.75 0.02 0.16", "Hf -0.39 2.67 0.59", "Hf 2.83 0.11 0.04", "O 2.13 -0.48 -1.95", "Hf -0.50 -2.85 0.59", "O -2.15 1.50 1.62", "O 0.31 2.03 2.49", "Hf -0.86 0.44 3.09", "O 0.90 -0.63 3.34", "O -0.63 -1.12 -3.51", "O 1.24 2.12 -2.85", "O -3.38 -0.61 -1.81", "O 3.28 1.50 1.53", "Hf -2.24 -2.21 -2.48", "Hf 2.08 -2.15 2.68", "O 0.37 -3.27 2.43", "O 3.66 -1.02 1.70", "O -1.05 1.47 -3.79", "O 1.26 3.89 0.94", "O 0.78 -4.17 -0.18", "O 3.77 1.59 -1.14", "O -3.88 -1.47 0.90", "O -1.54 -3.84 -1.14", "O -0.98 4.13 -0.87", "O 1.22 -3.19 -2.75", "Hf -2.12 2.99 -2.49", "O 4.24 -1.15 -0.90"]}, "warnings_in_any_run_including_those_set_aside": {"cutoff_below_recommended": "The cutoff of 420 eV is below the recommended 500 eV.", "changed_orbitals": "An atom's p, d or f electrons moved to other orbitals or atoms between two SCF runs.", "neb_electronic_states": "The barrier may be based on energies from two different electronic states.", "neb_end_point": "The first end point is at least 0.036 eV higher than another geometry on the same side of the energy maximum, so the barrier from this end point is underestimated.", "lost_moment": "An atom or the cell lost its initial magnetic moment."}, "run_times": ["a first look at one charge, with several r²SCAN relaxations side by side, in our DFT code (97 atoms): 499 s on 16 vCPUs (AMD EPYC).", "a stretch of the search, which is many r²SCAN relaxations and elastic bands, in our DFT code, 4 runs (97 to 241 atoms): 6,043 to 7,178 s each on 16 vCPUs (AMD EPYC).", "r²SCAN single point, in our DFT code, 2 runs (97 atoms): 45 to 62 s each on 16 vCPUs (AMD EPYC, Intel Xeon).", "r²SCAN single point, at the higher cutoff and on the finer mesh, in our DFT code, 2 runs (241 atoms): 124 to 146 s each on 16 vCPUs (AMD EPYC).", "relaxations in r²SCAN and then in HSE06, in our DFT code (97 atoms): 205 s on 16 vCPUs (AMD EPYC).", "elastic bands in r²SCAN and then in HSE06, with their ends' relaxations, in our DFT code (97 atoms): 1,414 s on 16 vCPUs (AMD EPYC).", "HSE06 single point, in our DFT code (97 atoms): 141 s on 16 vCPUs (AMD EPYC).", "r²SCAN single points that test a closed shell against spin-polarised states, in our DFT code (241 atoms): 618 s on 16 vCPUs (AMD EPYC).", "r²SCAN and HSE06 single points that test a closed shell against spin-polarised states, in our DFT code, 2 runs (97 atoms): 657 to 664 s each on 16 vCPUs (AMD EPYC)."]}